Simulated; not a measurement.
{"formula": "Cs3As5O9", "space_group": "P31m", "property": "Bader charges", "method": {"name": "r²SCAN, with Bader's analysis of the density", "program": "our DFT code", "known_error": "In our tests on over 100 crystals, our DFT code's and VASP's mean charges of an element differed by 0.01 e in the median, and by about 0.3 e at most, in perchlorates, where our DFT code's match a calculation with all the electrons."}, "notes": ["A Bader charge is not an oxidation state: in a salt it's usually smaller, and in an alloy it also counts how the atoms share the space.", "Our own script averages the atoms' charges, and gives any maximum of the density on a bond between two like atoms of a non-metal or metalloid to those atoms.", "The remaining notes are on the crystal's structure and ground state.", "The gap in r²SCAN is typically 20 to 30% too narrow, by our tests."], "structure": {"cell": {"a": 8.586, "c": 6.039}, "sites": [["Cs", "3c", 0.3703, 0, 0], ["As", "2b", "1/3", "2/3", 0.473], ["As", "3c", 0.7385, 0, 0.5046], ["O", "3c", 0.6822, 0, 0.2386], ["O", "6d", 0.1839, 0.7123, 0.629]], "relaxed_in": "r²SCAN", "starting_structure": "a measured one from the Crystallography Open Database"}, "values": {"mean_charges_e": {"Cs": 0.89, "As": 1.71, "O": -1.25}, "mean_basin_volumes_Å3": {"Cs": 38.2, "As": 20.0, "O": 17.6}}, "ground_state": {"method": "r²SCAN", "program": "our DFT code", "energy_above_hull_meV_per_atom": 0, "magnetic_order": "none"}, "notes_on_the_results": {"notes": ["The basins leave out 3% of the cell, where the density is under 0.001 electrons per bohr³."]}, "run_times": {"this_property": ["Our DFT code, r²SCAN single point with Bader charges (17 atoms, 96 k-points): 25 s on 4 vCPUs (AMD EPYC)."]}}